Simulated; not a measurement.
{"formula": "NaCeP2Se6", "space_group": "P2_1/c", "property": "a calculation that gave no result", "of": "relaxed structure and ground state", "method": {"name": "OFR2", "program": "VASP 6.6.1", "in_general": "The crystal is relaxed with density functional theory in VASP, a plane-wave PAW code, using OFR2, a meta-GGA functional that takes the density's Laplacian in place of the orbitals' kinetic energy, with spin. DFT starts from a learned potential's guess (PET-MAD or PET-OMat) where that lies near the starting structure, and from the starting structure too where the guess goes far. A few collinear magnetic orders are tried wherever a moment survives, and the relaxation keeps the starting symmetry unless such an order lowers it. All this is at 0 K, for perfectly ordered crystals, without zero-point energy, spin–orbit coupling, a Hubbard U or long-range dispersion forces. VASP gives the energies, forces and stresses, and our own optimiser moves the atoms and the cell, with the stress corrected for the finite cutoff. In our tests 14 of 17 magnets with up to four atoms gave a result, for 4 to 38 core-hours each, and most larger ones hadn't after three hours on 16 CPUs. Its stress missed its energy's slope by enough to move the volumes of elemental H, Mn and Fe by 4 to 5%, and its forces on Zr were noisy by up to 0.08 eV/Å. Two elements that it doesn't take here converged in it to energies that seem too low by over 0.1 eV per atom, and a compound could do the same."}, "notes": ["Its times may leave out other runs that it had begun."], "structure": {"relaxed_in": null, "starting_structure": "a measured one from the Crystallography Open Database", "before_relaxation": {"space_group": "P2_1/c", "cell": {"a": 12.142, "b": 7.698, "c": 11.74, "beta": 111.55}, "sites": [["Na", "4e", 0.1402, 0.1071, 0.3767], ["Ce", "4e", 0.3431, 0.6059, 0.5885], ["P", "4e", 0.1934, 0.6123, 0.249], ["P", "4e", 0.3186, 0.0991, 0.7478], ["Se", "4e", 0.0863, 0.5017, 0.3432], ["Se", "4e", 0.1132, 0.7015, 0.0594], ["Se", "4e", 0.2031, 0.2074, 0.1269], ["Se", "4e", 0.3101, 0.6794, 0.8541], ["Se", "4e", 0.4062, 0.1951, 0.9365], ["Se", "4e", 0.4485, 0.5257, 0.182]]}}, "notes_on_the_results": {"notes": ["The electrons did not reach self-consistency."]}, "run_times": {"this_calculation": ["The learned potential PET-MAD, first guess at the structure, which DFT may not use (40 atoms): 13 s on 4 vCPUs (Intel Xeon).", "VASP, OFR2 single point (40 atoms, 9 k-points, spin-polarised, light settings): 20 min on 16 vCPUs (AMD EPYC).", "The learned potential PET-OMat, finite-difference Hessian to precondition DFT's relaxation (40 atoms): 15 s on 4 vCPUs (AMD EPYC).", "VASP, OFR2 relaxation, with its SCF unconverged, 2 runs (40 atoms, 12 k-points, spin-polarised): 2.2 to 3.5 h each on 32 vCPUs (Intel Xeon).", "VASP, check of an input that wasn't run, unfinished: 2 s on 32 vCPUs (Intel Xeon).", "Together these used 186 vCPU-hours."]}}